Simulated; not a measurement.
{"formula": "Rb2NaCoF6", "space_group": "Immm", "property": "band gap", "method": {"name": "HSE06, without phonons or spin–orbit coupling", "program": "dft", "known_error": "In our tests on 44 magnetic insulators of 3d metals, HSE06 missed the measured gap, mostly an edge of absorption, by 0.7 eV on average, and was usually too wide."}, "notes": ["Whether the gap is direct is judged in the zone of the magnetic cell, which is twice as large as the crystal's primitive cell and folds its bands.", "Excitations within a partly filled d shell can absorb light far below this gap.", "The remaining notes are on the crystal's structure and ground state.", "r²SCAN+U can choose the wrong magnetic order, or give one to a crystal that really has none.", "With a U, an order of the d orbitals can distort a crystal far more than it really does."], "structure": {"cell": {"a": 5.897, "b": 5.955, "c": 8.448}, "sites": [["Rb", "4i", 0, 0, 0.2508], ["Na", "2b", 0, 0.5, 0.5], ["Co", "2d", 0.5, 0, 0.5], ["F", "4j", 0.5, 0, 0.269], ["F", "8n", 0.2262, 0.2697, 0]], "relaxed_in": "r²SCAN+U (U = 2.3 eV on Co)", "starting_structure": "a calculated one from the Materials Project"}, "values": {"band_gap_eV": 4.09, "gap_type": "direct", "least_direct_gap_eV": 4.09, "sizes_of_the_largest_moments_within_atomic_spheres_μB": {"Co": 3.22, "F": 0.11}}, "ground_state": {"method": "r²SCAN+U", "program": "dft", "energy_above_hull_meV_per_atom": 0, "band_gap_eV": 2.48, "magnetic_order": "antiferromagnetic"}, "notes_on_the_results": {"notes": ["The remaining notes are on the crystal's structure and ground state.", "The crystal's structure is within 0.1 Å of space group Fm-3m.", "The crystal's relaxation began in space group Fm-3m with 10 atoms in the primitive cell, and didn't keep that symmetry."]}, "run_times": {"this_property": ["HSE06 single point with band energies (20 atoms, 24 k-points, bands at 4 k-points, spin-polarised): 41 s on 16 vCPUs (AMD EPYC)."]}}